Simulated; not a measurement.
{"material": "amorphous Ta₇₆Ti₁₄Ge₁₀ oxide", "family": "optical oxide films and glasses", "design": {"base": "Ta", "second": "Ge", "second_percent": 10, "third": "Ti", "third_percent": 14, "fourth": null, "fourth_percent": 0}, "nominal_atomic_percent": {"Ge": 2.96, "O": 70.41, "Ta": 22.49, "Ti": 4.14}, "method": "One cell of this glass, which learned potentials quenched from the melt and DFT then relaxed. One cell's values scatter about the glass's. Springs kept the hot anions from pairing. So fast a quench leaves more disorder than a real glass has, and the composition may really crystallise or unmix. VASP then calculated the cells in r²SCAN+rVV10 at one k-point, without spin. A cell counts as relaxed if no force is over 0.15 eV/Å. A learned potential proposes how the ions follow a strain or a field, and directions in which it slides are pinned. That can leave one cell's modulus a fifth too high. The moduli are Voigt's averages, an upper bound. Neighbours are counted within 1.32 times the cation's usual distance to its three nearest anions, and their means are over the cations. The mean bond length averages each kind of bond's median. The formation energy is from the elements' crystals and molecules, whose runs had their own cutoff and k-meshes, with no correction. The electrons' responses are plain r²SCAN's. The spectrum is of independent electrons on a finer mesh, with the empty bands raised by HSE06's shift. Tauc's line is fitted where α is 30,000 to 200,000 per cm, and no gap is given where it ends well below the cells' lowest transitions. The index is at 633 nm, from ε∞ in a finite field, with that spectrum's dispersion.", "check_against_measurements": {"summary": "Against measurements on dense films and bulk glasses of oxides and oxynitrides, this method's mean error, and its root-mean-square error in a change, were: density 1% low and 5% (45 cases); Young's modulus 18% low and 21% (29 cases); index 1% high and 3% (34 cases); dielectric constant κ 3% low and 37% (76 cases); Tauc gap 13% low and 23% (31 cases, and 1 with no value). Over amorphous materials of all sorts, they were 1% high and 2% for 50 bond lengths, and 1% high and 13% for 53 coordination numbers. No formation energy or thermal conductivity was compared.", "properties": {"density": {"bar": "met", "least_change_taken_as_resolved": "12%"}, "Young's modulus": {"bar": "missed, with an error in a change of 21% (23% among films), against a bar of 11% and 64% for predicting no change", "least_change_taken_as_resolved": "26%"}, "refractive index": {"bar": "missed, with an error in a change of 4.1% among films, against a bar of 3.5% and 19% for predicting no change", "least_change_taken_as_resolved": "7%"}, "dielectric constant κ": {"bar": "missed, with an error in a change of 37% (45% among films), against a bar of 15% and 90% for predicting no change", "least_change_taken_as_resolved": "57%"}, "Tauc gap": {"bar": "missed, with an error in a change of 23%, against a bar of 9% and 39% for predicting no change", "least_change_taken_as_resolved": "26%"}, "mean bond length": {"bar": "missed, with an error in a change of 2.7% among films, against a bar of 2% and 22% for predicting no change", "least_change_taken_as_resolved": "4%"}, "mean coordination number": {"bar": "missed, with an error in a change of 13% (15% among films), against a bar of 10% and 69% for predicting no change", "least_change_taken_as_resolved": "17%"}}}, "atoms_in_the_cell": {"Ge": 3, "O": 69, "Ta": 22, "Ti": 4}, "density_g_per_cm3": 7.222, "youngs_modulus_gpa": 115.633, "mean_coordination": 5.793, "mean_bond_length_angstrom": 1.958, "formation_energy_ev_per_atom": -2.957, "static_dielectric_constant": 22.421, "refractive_index": 2.169, "tauc_gap_ev": 4.664, "bulk_modulus_gpa": 101.275, "shear_modulus_gpa": 44.145, "electronic_dielectric_constant": 4.508, "hse06_gap_between_levels_at_gamma_ev": 4.728, "failures": [], "structure_from_the_learned_potential": {"cubic_cell_side_angstrom": 10.852, "positions_angstrom": {"Ge": [[1.227, 0.694, 0.896], [0.393, 6.455, 0.567], [7.237, 8.858, 6.582]], "O": [[6.982, 1.786, 8.273], [7.329, 5.843, 5.159], [0.036, 8.976, 9.745], [8.727, 7.027, 3.124], [2.351, 4.658, 2.802], [4.534, 0.396, 7.522], [3.218, 1.201, 4.766], [6.682, 4.304, 7.21], [5.953, 2.768, 10.707], [8.008, 8.483, 0.55], [6.282, 6.762, 0.086], [9.241, 2.848, 1.076], [6.319, 7.861, 2.578], [5.107, 5.247, 9.263], [10.002, 5.204, 4.826], [9.187, 1.996, 3.49], [1.641, 2.228, 1.59], [8.526, 9.253, 8.833], [2.182, 10.198, 1.465], [6.834, 1.841, 1.881], [6.489, 10.276, 9.741], [1.801, 10.567, 6.249], [4.216, 0.768, 10.443], [0.297, 6.476, 9.625], [7.878, 10.465, 2.854], [1.952, 1.815, 7.571], [0.979, 7.608, 1.688], [4.181, 9.418, 3.393], [4.42, 5.434, 5.423], [7.848, 4.21, 9.719], [6.069, 8.271, 7.77], [1.606, 4.637, 7.795], [0.104, 8.995, 7.286], [7.694, 1.911, 5.695], [3.056, 7.104, 3.582], [2.536, 5.598, 10.756], [6.048, 3.884, 3.618], [10.24, 6.083, 7.274], [8.091, 0.834, 10.758], [4.963, 8.382, 9.889], [1.429, 0.728, 9.996], [10.424, 0.331, 1.397], [8.626, 7.809, 6.709], [3.26, 7.117, 8.713], [3.675, 7.721, 1.073], [9.487, 10.655, 5.643], [1.94, 3.715, 5.255], [9.99, 0.554, 8.492], [4.601, 4.946, 1.03], [10.395, 8.163, 4.801], [2.69, 9.954, 8.681], [5.529, 10.77, 4.968], [4.496, 2.744, 8.491], [4.187, 2.693, 1.862], [0.52, 4.675, 0.719], [1.474, 6.171, 5.543], [5.193, 2.726, 5.835], [7.311, 10.538, 7.076], [5.659, 10.395, 1.598], [9.427, 6.166, 0.732], [10.573, 2.866, 6.22], [1.816, 9.416, 4.09], [7.057, 8.638, 4.877], [10.486, 3.694, 9.442], [8.296, 6.939, 9.17], [3.868, 8.75, 6.268], [7.351, 4.925, 1.513], [0.439, 0.986, 4.591], [2.51, 3.158, 10.108]], "Ta": [[7.646, 6.882, 1.576], [6.988, 8.274, 9.799], [6.035, 1.183, 6.381], [2.769, 3.741, 1.189], [2.575, 8.554, 2.309], [1.692, 1.829, 5.672], [9.347, 4.263, 10.825], [6.23, 9.588, 3.336], [5.934, 3.613, 1.753], [6.032, 4.507, 5.424], [3.323, 1.335, 8.832], [2.786, 5.523, 4.431], [8.779, 1.096, 1.932], [0.376, 4.74, 6.322], [4.269, 6.503, 10.494], [8.188, 0.342, 8.866], [4.002, 8.692, 8.179], [3.347, 10.135, 5.047], [6.14, 3.729, 8.921], [9.049, 6.792, 4.944], [5.977, 0.754, 0.26], [9.914, 7.649, 8.433]], "Ti": [[0.683, 10.225, 8.732], [9.455, 1.598, 5.246], [1.328, 4.488, 9.536], [0.2, 9.734, 5.423]]}}, "structure_relaxed_by_dft": {"cubic_cell_side_angstrom": 10.81, "positions_angstrom": {"Ge": [[1.216, 0.689, 0.905], [0.518, 6.375, 0.535], [7.208, 8.827, 6.567]], "O": [[6.947, 1.786, 8.241], [7.38, 5.803, 5.166], [0.042, 8.909, 9.704], [8.696, 7.014, 3.143], [2.357, 4.683, 2.807], [4.483, 0.371, 7.484], [3.19, 1.23, 4.721], [6.7, 4.282, 7.182], [5.92, 2.751, 10.653], [7.999, 8.464, 0.544], [6.262, 6.74, 0.102], [9.206, 2.805, 1.063], [6.302, 7.807, 2.557], [5.067, 5.246, 9.215], [10.054, 5.158, 4.714], [9.14, 2.005, 3.478], [1.608, 2.214, 1.63], [8.495, 9.213, 8.782], [2.204, 10.164, 1.432], [6.797, 1.829, 1.874], [6.444, 10.239, 9.677], [1.798, 10.555, 6.233], [4.163, 0.762, 10.418], [0.273, 6.398, 9.547], [7.846, 10.404, 2.861], [1.92, 1.829, 7.544], [0.984, 7.576, 1.681], [4.171, 9.382, 3.385], [4.461, 5.47, 5.445], [7.819, 4.177, 9.673], [6.04, 8.225, 7.753], [1.607, 4.61, 7.752], [0.115, 8.969, 7.252], [7.645, 1.934, 5.678], [3.045, 7.104, 3.611], [2.43, 5.636, 10.761], [6.024, 3.926, 3.58], [10.169, 6.073, 7.153], [8.059, 0.788, 10.734], [4.935, 8.356, 9.871], [1.399, 0.76, 9.959], [10.384, 0.29, 1.407], [8.618, 7.801, 6.676], [3.21, 7.117, 8.708], [3.679, 7.671, 1.105], [9.402, 10.58, 5.606], [1.943, 3.715, 5.221], [9.961, 0.558, 8.441], [4.556, 4.924, 0.991], [10.401, 8.14, 4.756], [2.661, 9.949, 8.656], [5.491, 10.752, 4.953], [4.484, 2.714, 8.442], [4.16, 2.679, 1.876], [0.516, 4.582, 0.739], [1.514, 6.176, 5.585], [5.143, 2.741, 5.792], [7.258, 10.511, 7.055], [5.632, 10.342, 1.59], [9.453, 6.155, 0.744], [10.542, 2.831, 6.162], [1.826, 9.417, 4.068], [6.968, 8.587, 4.878], [10.428, 3.662, 9.396], [8.258, 6.891, 9.124], [3.848, 8.718, 6.248], [7.371, 4.882, 1.459], [0.417, 0.919, 4.554], [2.534, 3.152, 10.079]], "Ta": [[7.674, 6.848, 1.566], [6.956, 8.239, 9.761], [5.975, 1.202, 6.386], [2.72, 3.732, 1.216], [2.553, 8.528, 2.321], [1.65, 1.818, 5.646], [9.297, 4.26, 0.007], [6.194, 9.516, 3.327], [5.896, 3.596, 1.724], [6.045, 4.492, 5.402], [3.257, 1.341, 8.834], [2.818, 5.516, 4.462], [8.732, 1.064, 1.928], [0.39, 4.714, 6.258], [4.242, 6.495, 10.464], [8.158, 0.351, 8.827], [3.985, 8.68, 8.154], [3.37, 10.135, 5.038], [6.109, 3.723, 8.877], [9.089, 6.743, 4.95], [5.939, 0.742, 0.258], [9.871, 7.612, 8.393]], "Ti": [[0.673, 10.172, 8.689], [9.38, 1.571, 5.216], [1.287, 4.428, 9.468], [0.203, 9.729, 5.37]]}}, "run_times": ["melt and quench on the learned potential PET-MAD-S 1.6 (with VASP's single points, to correct its pressure), 6 runs (98 atoms): 8,061 to 12,306 s each on 4 vCPUs (AMD EPYC).", "r²SCAN+rVV10 relaxation in VASP, 6 runs (98 atoms): 670 to 5,166 s each on 16 vCPUs (AMD EPYC, Intel Xeon).", "r²SCAN response to a field in VASP, 4 runs (98 atoms): 1,367 to 2,486 s each on 16 vCPUs (AMD EPYC, Intel Xeon).", "r²SCAN+rVV10 force constants in VASP, 4 runs (98 atoms): 969 to 2,030 s each on 16 vCPUs (AMD EPYC, Intel Xeon).", "r²SCAN+rVV10 elastic constants in VASP, 6 runs (98 atoms): 2,000 to 2,940 s each on 16 vCPUs (AMD EPYC, Intel Xeon).", "HSE06 levels in VASP, 4 runs (98 atoms): 221 to 296 s each on 16 vCPUs (AMD EPYC, Intel Xeon).", "r²SCAN optical spectrum in VASP, 4 runs (98 atoms): 527 to 928 s each on 16 vCPUs (AMD EPYC, Intel Xeon)."]}